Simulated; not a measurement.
{"formula": "ErMgSn", "space_group": "I4/mmm", "property": "Mössbauer parameters", "of": {"nucleus": "119Sn"}, "method": {"name": "r²SCAN", "program": "our DFT code", "known_error": "In our tests its isomer shifts missed 27 measured ones by 0.12 mm/s on average, and its splittings were typically a quarter off, and too large for tin(II)."}, "notes": ["The parameters are for atoms at rest. Velocities are for the γ ray of 23.87 keV. The splitting has the sign of eQVzz, for the excited level's tabulated quadrupole moment Q of −132 mb (Stone, IAEA, INDC(NDS)-0833, 2021).", "The isomer shift is against CaSnO₃ or SnO₂, from the density at the nucleus by a straight line that is fitted to the measured shifts of 27 sites. How well it ranks similar crystals hasn't been tested. Any hyperfine field from the 4f moments of Er is left out.", "Spin–orbit coupling is left out, which can move the gradients at and beside Sn. In our tests it moved some heavy elements' by next to nothing, and Bi's in Bi₂Se₃ by over half.", "The remaining notes are on the crystal's structure and ground state.", "Er is calculated as trivalent, with its 4f electrons held in the core, so their moment and levels are left out. Its PAW file is pslibrary's, regenerated with an added f projector that was set by agreement with VASP.", "The ground state's values with spin–orbit coupling are our DFT code's without it, plus the changes that VASP finds in r²SCAN, since our DFT code can't add it with our PAW files that hold 4f electrons in the core."], "caution": "The crystal's structure or ground state is in some doubt; see the notes after the results.", "values": {"sites": {"Sn": {"isomer_shift_mm_per_s": 1.81, "quadrupole_splitting_mm_per_s": -0.54, "Vzz_1e21_V_per_m2": 6.49, "asymmetry": 0, "Vzz_axis": "along c (towards a neighbouring Er)"}}}, "structure": {"cell": {"a": 4.354, "c": 15.756}, "sites": [["Er", "4e", 0, 0, 0.1666], ["Mg", "4c", 0, 0.5, 0], ["Sn", "4e", 0, 0, 0.363]], "relaxed_in": "r²SCAN", "starting_structure": "a calculated one from the Materials Project"}, "ground_state": {"method": "r²SCAN", "program": "our DFT code", "energy_above_hull_meV_per_atom": 0, "magnetic_order_without_4f_moments": "none"}, "notes_on_the_results": {"notes": ["By Löwdin's projections, Sn's valence shell holds 1.45 s and 3.65 p electrons, of which the p orbital along the axis of Vzz holds 1.23 electrons, and the two across it 1.21 each on average. These counts move charge from anions to cations, so they compare only between sites with like neighbours, and to about 0.03 electron. In our tests an imbalance of under 0.2 electron followed the gradient poorly. In a few test crystals an s electron was worth about +3.6 mm/s of shift, and a p electron −0.4.", "The remaining notes are on the crystal's structure and ground state.", "Learned potentials relaxed some other structures of this formula and put them higher, and DFT didn't calculate them, so one may still be lower."]}, "run_times": {"this_property": ["Our DFT code, r²SCAN single point with electric field gradients (6 atoms, 2,700 k-points): 8 s on 16 vCPUs (AMD EPYC).", "Our DFT code, r²SCAN single point with electric field gradients (6 atoms, 1,600 k-points): 21 s on 4 vCPUs (AMD EPYC).", "Our DFT code, r²SCAN single point (6 atoms, 576 k-points): 12 s on 4 vCPUs (AMD EPYC).", "Together these used 4.3 vCPU-minutes."]}}